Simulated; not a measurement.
{"formula": "Cs3TeF", "space_group": "Pm-3m", "property": "orbital make-up of the electronic states", "method": {"name": "r²SCAN+rVV10, with Löwdin's projections of the states", "program": "our DFT code", "known_error": "In our tests on 61 crystals, our DFT code and VASP agreed within 0.05 eV on a centre and 1 point on a share nine times in ten, but another choice of orbitals often changes a share by 10 to 60% of itself, and typically moves a centre by 0.1 eV, or by 0.3 for an early metal's d and 0.7 for a metal's p."}, "notes": ["Our DFT code projects the states on free atoms' orbitals, made orthogonal by Löwdin's method, and our own script averages over energy, so counts and shares are approximate.", "A shell's centre is the mean energy of the middle 80% of its filled states, over all its element's atoms, and its marks are the means around their 10% and 90% points. Its count includes its share of the bonds, so a formally empty shell has one too.", "What a shell has below the lowest energy that is counted, as in the 2s bands of N, O and F, is left out, so its count can be short.", "Energies are from the valence-band top, and states are counted down to −12 eV, or −17 for Cs 5p and Te 5s. A shell may have gaps between its marks, so its centre is a mean and needn't be a level. Weight in a distant band can pull a mark far out, and the centre too.", "The shares of the highest filled and the lowest empty state are means over any states that are degenerate with them. Those within 0.3 eV can differ, since a flatter band nearby can outweigh that state.", "The empty d shell of Cs isn't projected on, so the other atoms' shares take in part of that weight.", "These states are calculated without spin–orbit coupling, which would split Cs 5p and Te 5p.", "The remaining notes are on the crystal's structure and ground state.", "The gap in r²SCAN+rVV10 is typically 20 to 30% too narrow, by our tests.", "With spin–orbit coupling a gap in r²SCAN+rVV10 is usually too narrow, so it needn't be nearer the real one than the gap without."], "caution": "Some of these results are doubtful; see the notes after them.", "structure": {"cell": {"a": 5.775}, "sites": [["Cs", "3c", 0, 0.5, 0.5], ["Te", "1a", 0, 0, 0], ["F", "1b", 0.5, 0.5, 0.5]], "relaxed_in": "r²SCAN+rVV10", "starting_structure": "a calculated one from the Alexandria database"}, "values": {"filled_shells": {"Cs 5p": {"electrons_per_atom": 6.0, "centre_eV": -8.73, "lower_mark_eV": -9.4, "upper_mark_eV": -8.3}, "Te 5s": {"electrons_per_atom": 1.8, "centre_eV": -8.87, "lower_mark_eV": -9.6, "upper_mark_eV": -8.3}, "Te 5p": {"electrons_per_atom": 5.3, "centre_eV": -0.43, "lower_mark_eV": -0.7, "upper_mark_eV": -0.2}, "F 2p": {"electrons_per_atom": 5.9, "centre_eV": -4.05, "lower_mark_eV": -5.2, "upper_mark_eV": -3.7}}, "shares_within_0.3_eV_of_the_valence_band_top_percent": {"Te 5p": 93, "the rest": 7}, "shares_within_0.3_eV_of_the_conduction_band_bottom_percent": {"Te 5p": 1, "Te 5s": 1, "the rest": 98}, "shares_of_the_highest_filled_state_percent": {"Te 5p": 97, "the rest": 3}, "shares_of_the_lowest_empty_state_percent": {"the rest": 100}}, "ground_state": {"method": "r²SCAN+rVV10", "program": "our DFT code", "energy_above_hull_meV_per_atom": 0, "magnetic_order": "none"}, "notes_on_the_results": {"notes": ["The highest energy at which Cs 5p holds most of the states is −8.20 eV, and the next band begins 3.70 eV above that.", "The rest of the states lies in shells that aren't named, such as most elements' outer s, or in no orbital, as between the atoms. At the conduction-band bottom it is so large that the named shells are a poor description. Most metals' empty p shells aren't projected on, so their neighbours' counts and shares take in part of that weight."]}, "run_times": {"this_property": ["Our DFT code, r²SCAN+rVV10 single point with density of states (5 atoms, 5×5×5 k-mesh, 10×10×10 k-mesh for the density of states): 18 s on 4 vCPUs (Intel Xeon)."]}}